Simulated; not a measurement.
{"formula": "Cs2Hg6S7", "space_group": "P4_2nm", "property": "formation and cohesive energy", "units": {"formation energy": "eV per atom", "cohesive energy": "eV per atom"}, "notes": ["The measured volume is a single paper's, mostly at room temperature, and other papers' can differ from it by 1 or 2%.", "These energies are for 0 K, without zero-point motion, and without spin–orbit coupling unless their method names it.", "The starting structure is a measured one from the Crystallography Open Database, with 30 atoms in the primitive cell.", "A method without structure_from relaxed the crystal itself. Its time sums all of its runs on this crystal, with any search of magnetic orders. A method with structure_from starts from that ground state, whose runs its time leaves out, and so does one with relaxed_again_from, which then relaxes the crystal by its own method. Runs on elements and free atoms, which many crystals share, are mostly left out too. Machines differ, so like runs' times can differ severalfold. K-points are counted before symmetry."], "calculated": {"the local density approximation": [{"method": "LDA", "program": "our DFT code", "notes": ["Its PAW files were made for PBE, and in tests two programs' LDA formation energies typically differed by 0.01 eV per atom, and by 0.02 in oxides."], "values": {"formation energy": -0.482}, "volume_above_measured_percent": -6.5, "vCPU_hours": 0.53, "longest_run": "Our DFT code, LDA single point with band energies (30 atoms, 32 k-points, bands at 45 k-points): 45 s on 16 vCPUs (Intel Xeon)"}], "GGAs": [{"method": "BLYP", "program": "our DFT code", "values": {"formation energy": -0.301}, "volume_above_measured_percent": 15.6, "vCPU_hours": 0.69, "longest_run": "Our DFT code, BLYP single point with band energies (30 atoms, 32 k-points, bands at 42 k-points): 58 s on 16 vCPUs (Intel Xeon)"}, {"method": "PBE", "program": "VASP 6.6.1", "values": {"formation energy": -0.422}, "volume_above_measured_percent": 5.7, "notes_on_the_results": {"notes": ["Its formation energy is from bcc Cs (space group Im-3m), simple cubic Hg (space group Pm-3m, not its usual form) and orthorhombic S₈ (space group Fddd)."]}}, {"method": "PBE", "program": "our DFT code", "values": {"formation energy": -0.423}, "volume_above_measured_percent": 5.6, "vCPU_hours": 0.85, "longest_run": "Our DFT code, PBE relaxation (30 atoms, 20 k-points, 7 steps): 66 s on 16 vCPUs (Intel Xeon)"}, {"method": "PBEsol", "program": "our DFT code", "values": {"formation energy": -0.463}, "volume_above_measured_percent": -2.3, "vCPU_hours": 0.58, "longest_run": "Our DFT code, PBEsol single point with band energies (30 atoms, 32 k-points, bands at 45 k-points): 51 s on 16 vCPUs (Intel Xeon)"}, {"method": "PBEsol", "program": "VASP 6.6.1", "values": {"formation energy": -0.459}, "volume_above_measured_percent": -2.2}, {"method": "revPBE", "program": "our DFT code", "values": {"formation energy": -0.309}, "volume_above_measured_percent": 11.5, "vCPU_hours": 1.3, "longest_run": "Our DFT code, revPBE single point with band energies (30 atoms, 32 k-points, bands at 42 k-points): 2.2 min on 16 vCPUs (Intel Xeon)"}, {"method": "RPBE", "program": "our DFT code", "values": {"formation energy": -0.279}, "volume_above_measured_percent": 13.8, "vCPU_hours": 0.68, "longest_run": "Our DFT code, RPBE single point with band energies (30 atoms, 32 k-points, bands at 42 k-points): 78 s on 16 vCPUs (Intel Xeon)"}], "GGAs with dispersion forces": [{"method": "BEEF-vdW", "program": "VASP 6.6.1", "values": {"formation energy": -0.341}, "volume_above_measured_percent": 9.1, "notes_on_the_results": {"notes": ["Its formation energy is from bcc Cs (space group Im-3m), fcc Hg (space group Fm-3m, not its usual form; BEEF-vdW hardly binds mercury, so this is a much expanded insulator, and not the metal) and orthorhombic S₈ (space group Fddd)."]}}, {"method": "optB86b-vdW", "program": "VASP 6.6.1", "values": {"formation energy": -0.458}, "volume_above_measured_percent": 0.2}, {"method": "optB88-vdW", "program": "VASP 6.6.1", "values": {"formation energy": -0.46}, "volume_above_measured_percent": 2.5}, {"method": "PBE+D3", "program": "our DFT code", "values": {"formation energy": -0.457}, "volume_above_measured_percent": -0.1, "vCPU_hours": 0.54, "longest_run": "Our DFT code, PBE+D3 single point with band energies (30 atoms, 32 k-points, bands at 45 k-points): 50 s on 16 vCPUs (Intel Xeon)"}, {"method": "rev-vdW-DF2", "program": "VASP 6.6.1", "values": {"formation energy": -0.452}, "volume_above_measured_percent": 0.8}, {"method": "revPBE+D3", "program": "our DFT code", "values": {"formation energy": -0.444}, "volume_above_measured_percent": -0.5, "vCPU_hours": 0.82, "longest_run": "Our DFT code, revPBE+D3 single point with band energies (30 atoms, 32 k-points, bands at 45 k-points): 1.8 min on 16 vCPUs (Intel Xeon)"}, {"method": "rVV10", "program": "VASP 6.6.1", "values": {"formation energy": -0.435}, "volume_above_measured_percent": 3.8}, {"method": "vdW-DF-cx", "program": "VASP 6.6.1", "values": {"formation energy": -0.458}, "volume_above_measured_percent": -1.6}, {"method": "vdW-DF2", "program": "VASP 6.6.1", "values": {"formation energy": -0.352}, "volume_above_measured_percent": 14.5}, {"method": "vdW-DF3-opt2", "program": "VASP 6.6.1", "values": {"formation energy": -0.456}, "volume_above_measured_percent": 0.0}], "meta-GGAs": [{"method": "LAK", "program": "VASP 6.6.1", "values": {"formation energy": -0.417}, "volume_above_measured_percent": 7.3}, {"method": "MS2", "program": "VASP 6.6.1", "values": {"formation energy": -0.447}, "volume_above_measured_percent": 1.1}, {"method": "revTPSS", "program": "VASP 6.6.1", "notes": ["In our tests this functional took one or more elements, which it isn't run on, to energies that seem too low by over 0.1 eV per atom. A compound could do the same."], "values": {"formation energy": -0.422}, "volume_above_measured_percent": 1.8}, {"method": "r²SCAN", "program": "our DFT code", "values": {"formation energy": -0.534, "cohesive energy": 2.19}, "volume_above_measured_percent": 1.7, "vCPU_hours": 0.86, "longest_run": "Our DFT code, r²SCAN single point (30 atoms, 81 k-points): 56 s on 16 vCPUs (Intel Xeon)"}, {"method": "r²SCAN", "program": "VASP 6.6.1", "values": {"formation energy": -0.536, "cohesive energy": 2.18}, "volume_above_measured_percent": 1.6}, {"method": "r²SCAN", "program": "ABINIT 10.8.3", "values": {"formation energy": -0.526}, "volume_above_measured_percent": 2.1}, {"method": "r²SCAN+D3", "program": "our DFT code", "values": {"formation energy": -0.544}, "volume_above_measured_percent": -0.7, "vCPU_hours": 0.75, "longest_run": "Our DFT code, r²SCAN+D3 single point with band energies (30 atoms, 32 k-points, bands at 45 k-points): 62 s on 16 vCPUs (AMD EPYC)"}, {"method": "r²SCAN+D4", "program": "our DFT code", "values": {"formation energy": -0.535}, "volume_above_measured_percent": 0.1, "vCPU_hours": 0.72, "longest_run": "Our DFT code, r²SCAN+D4 single point with band energies (30 atoms, 32 k-points, bands at 45 k-points): 55 s on 16 vCPUs (AMD EPYC)"}, {"method": "r²SCAN+rVV10", "program": "our DFT code", "values": {"formation energy": -0.542, "cohesive energy": 2.38}, "volume_above_measured_percent": -1.2, "vCPU_hours": 1.6, "longest_run": "Our DFT code, r²SCAN+rVV10 relaxation (30 atoms, 20 k-points, 7 steps): 2.0 min on 16 vCPUs (Intel Xeon)"}, {"method": "r²SCAN-L", "program": "VASP 6.6.1", "notes": ["In our tests this functional took one or more elements, which it isn't run on, to energies that seem too low by over 0.1 eV per atom. A compound could do the same."], "values": {"formation energy": -0.493}, "volume_above_measured_percent": 2.8}, {"method": "SCAN", "program": "VASP 6.6.1", "values": {"formation energy": -0.507}, "volume_above_measured_percent": 0.4}, {"method": "r²SCAN+rVV10, corrected for spin–orbit coupling", "program": "our DFT code", "structure_from": "r²SCAN+rVV10", "spin_orbit_shift_from": {"formation energy": "r²SCAN+rVV10+SOC in our DFT code"}, "values": {"formation energy": -0.552}, "vCPU_hours": 0.42, "longest_run": "Our DFT code, r²SCAN+rVV10+SOC single point with band energies (30 atoms, 16 k-points, bands at 12 k-points): 95 s on 16 vCPUs (AMD EPYC)"}, {"method": "r²SCAN, corrected for spin–orbit coupling", "program": "our DFT code", "structure_from": "r²SCAN", "spin_orbit_shift_from": {"formation energy": "r²SCAN+SOC in our DFT code"}, "values": {"formation energy": -0.546}, "vCPU_hours": 0.56, "longest_run": "Our DFT code, r²SCAN+SOC single point with band energies (30 atoms, 16 k-points, bands at 12 k-points): 2.1 min on 16 vCPUs (Intel Xeon)"}], "hybrid functionals": [{"method": "B3LYP", "program": "our DFT code", "values": {"formation energy": -0.425}, "volume_above_measured_percent": 10.1, "vCPU_hours": 3.8, "longest_run": "Our DFT code, B3LYP relaxation (30 atoms, 12 k-points, 6 steps): 2.7 min on 32 vCPUs (AMD EPYC)"}, {"method": "HSE06", "program": "our DFT code", "values": {"formation energy": -0.517}, "volume_above_measured_percent": 2.5, "vCPU_hours": 2.9, "longest_run": "Our DFT code, HSE06 relaxation (30 atoms, 12 k-points, 5 steps): 2.0 min on 32 vCPUs (Intel Xeon)"}, {"method": "HSE06", "program": "VASP 6.6.1", "values": {"formation energy": -0.515}, "volume_above_measured_percent": 2.6}, {"method": "HSE06+D3", "program": "our DFT code", "values": {"formation energy": -0.558}, "volume_above_measured_percent": -3.8, "vCPU_hours": 3.6, "longest_run": "Our DFT code, HSE06+D3 relaxation (30 atoms, 12 k-points, 6 steps): 3.0 min on 32 vCPUs (AMD EPYC)"}, {"method": "HSEsol", "program": "our DFT code", "values": {"formation energy": -0.54}, "volume_above_measured_percent": -2.6, "vCPU_hours": 7.0, "longest_run": "Our DFT code, HSEsol relaxation (30 atoms, 12 k-points, 5 steps): 9.4 min on 32 vCPUs (AMD EPYC)"}, {"method": "PBE0", "program": "our DFT code", "values": {"formation energy": -0.528}, "volume_above_measured_percent": 2.2, "vCPU_hours": 2.7, "longest_run": "Our DFT code, PBE0 relaxation (30 atoms, 12 k-points, 5 steps): 2.4 min on 32 vCPUs (AMD EPYC)"}, {"method": "r²SCAN0", "program": "our DFT code", "values": {"formation energy": -0.596}, "volume_above_measured_percent": 0.3, "vCPU_hours": 2.6, "longest_run": "Our DFT code, r²SCAN0 relaxation (30 atoms, 12 k-points, 5 steps): 2.4 min on 32 vCPUs (Intel Xeon)"}, {"method": "r²SCANh", "program": "our DFT code", "values": {"formation energy": -0.557}, "volume_above_measured_percent": 1.2, "vCPU_hours": 2.3, "longest_run": "Our DFT code, r²SCANh relaxation (30 atoms, 12 k-points, 6 steps): 2.1 min on 32 vCPUs (Intel Xeon)"}, {"method": "HSE06, corrected for spin–orbit coupling", "program": "our DFT code", "structure_from": "HSE06", "spin_orbit_shift_from": {"formation energy": "r²SCAN+SOC in our DFT code"}, "values": {"formation energy": -0.529}, "vCPU_hours": 2.1, "longest_run": "Our DFT code, HSE06+SOC single point with band energies (30 atoms, 4 k-points, bands at 1 k-point): 3.9 min on 16 vCPUs (AMD EPYC)"}]}, "without_a_value": [{"methods": ["AM05 in VASP"], "why": "It ran, and gave no value of this that we count. Its report says: Elemental S couldn't be calculated in AM05, so there is no formation energy."}, {"methods": ["OFR2 in VASP"], "why": "Our set-up doesn't run it."}], "notes_on_the_results": {"notes_on_several_methods": [{"methods": ["RPBE", "vdW-DF2", "LAK", "r²SCAN-L"], "note": "Its formation energy is from bcc Cs (space group Im-3m), fcc Hg (space group Fm-3m, not its usual form) and orthorhombic S₈ (space group Fddd)."}]}}